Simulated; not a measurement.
{"formula": "Cs2Rb3F5", "space_group": "C2/m", "property": "orbital make-up of the electronic states", "method": {"name": "r²SCAN, with Löwdin's projections of the states", "program": "our DFT code", "known_error": "In our tests on 61 crystals, our DFT code and VASP agreed within 0.05 eV on a centre and 1 point on a share nine times in ten, but another choice of orbitals often changes a share by 10 to 60% of itself, and typically moves a centre by 0.1 eV, or by 0.3 for an early metal's d and 0.7 for a metal's p."}, "notes": ["Our DFT code projects the states on free atoms' orbitals, made orthogonal by Löwdin's method, and our own script averages over energy, so counts and shares are approximate.", "A shell's centre is the mean energy of the middle 80% of its filled states, over all its element's atoms, and its marks are the means around their 10% and 90% points. Its count includes its share of the bonds, so a formally empty shell has one too.", "What a shell has below the lowest energy that is counted, as in the 2s bands of N, O and F, is left out, so its count can be short.", "Energies are from the valence-band top, and states are counted down to −12 eV, or −17 for Cs 5p and Rb 4p. A shell may have gaps between its marks, so its centre is a mean and needn't be a level. Weight in a distant band can pull a mark far out, and the centre too.", "The shares of the highest filled and the lowest empty state are means over any states that are degenerate with them. Those within 0.3 eV can differ, since a flatter band nearby can outweigh that state.", "The empty d shell of Cs isn't projected on, so the other atoms' shares take in part of that weight.", "These states are calculated without spin–orbit coupling, which would split Cs 5p and Rb 4p.", "The remaining notes are on the crystal's structure and ground state.", "The gap of a halide in r²SCAN is typically 25 to 35% too narrow, by our tests."], "caution": "Some of these results are doubtful; see the notes after them.", "structure": {"cell": {"a": 14.486, "b": 4.036, "c": 10.413, "beta": 126.01}, "sites": [["Cs", "4i", 0.1748, 0, 0.7718], ["Rb", "2a", 0, 0, 0], ["Rb", "4i", 0.387, 0, 0.6249], ["F", "2d", 0, 0.5, 0.5], ["F", "4i", 0.2027, 0, 0.3071], ["F", "4i", 0.4056, 0, 0.0854]], "relaxed_in": "r²SCAN", "starting_structure": "a calculated one from the Alexandria database"}, "values": {"filled_shells": {"Cs 5p": {"electrons_per_atom": 5.9, "centre_eV": -5.27, "lower_mark_eV": -5.6, "upper_mark_eV": -4.8}, "Rb 4p": {"electrons_per_atom": 6.0, "centre_eV": -7.65, "lower_mark_eV": -8.0, "upper_mark_eV": -7.4}, "F 2p": {"electrons_per_atom": 5.9, "centre_eV": -0.38, "lower_mark_eV": -0.7, "upper_mark_eV": -0.1}}, "shares_within_0.3_eV_of_the_valence_band_top_percent": {"F 2p": 95, "the rest": 5}, "shares_within_0.3_eV_of_the_conduction_band_bottom_percent": {"F 2p": 1, "the rest": 99}, "shares_of_the_highest_filled_state_percent": {"F 2p": 94, "the rest": 6}, "shares_of_the_lowest_empty_state_percent": {"the rest": 100}}, "ground_state": {"method": "r²SCAN", "program": "our DFT code", "energy_above_hull_meV_per_atom": 34, "magnetic_order": "none"}, "notes_on_the_results": {"notes": ["The highest energy at which Cs 5p holds most of the states is −4.74 eV, and the next band begins 3.85 eV above that. The highest energy at which Rb 4p holds most of the states is −7.29 eV, and the next band begins 1.50 eV above that.", "The rest of the states lies in shells that aren't named, such as most elements' outer s, or in no orbital, as between the atoms. At the conduction-band bottom it is so large that the named shells are a poor description. Most metals' empty p shells aren't projected on, so their neighbours' counts and shares take in part of that weight."]}, "run_times": {"this_property": ["Our DFT code, r²SCAN single point with density of states (10 atoms, 7×7×7 k-mesh, 15×15×15 k-mesh for the density of states): 1.8 min on 16 vCPUs (Intel Xeon)."]}}